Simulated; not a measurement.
{"material": "amorphous Si₅₉H₂₈C₁₃ at 1.970 g/cm³", "family": "covalent amorphous films", "design": {"base": "Si", "second": "H", "second_percent": 28, "third": "C", "third_percent": 13, "fourth": null, "fourth_percent": 0, "packing": 88}, "nominal_atomic_percent": {"C": 13.0, "H": 28.0, "Si": 59.0}, "method": "One cell of this glass, which learned potentials quenched from the melt and DFT then relaxed. One cell's values scatter about the glass's. Springs hindered gas molecules from forming while it was hot, and where there is Si they also hinder any O from bonding to C or H. The density is an input. So fast a quench leaves far more dangling bonds than a real film has, and the composition may really crystallise or unmix. VASP then calculated the cells in r²SCAN+rVV10 at one k-point, without spin. A cell counts as relaxed if no force is over 0.15 eV/Å. A learned potential proposes how the ions follow a strain or a field, and directions in which it slides are pinned. That can leave one cell's modulus a fifth too high. The moduli are Voigt's averages, an upper bound. Neighbours are counted within 0.4 Å of the sum of their covalent radii but not across four-membered rings, and their means are over the atoms other than hydrogen. The mean bond length averages each kind of bond's median, and leaves out bonds to hydrogen. The formation energy is from the elements' crystals and molecules, whose runs had their own cutoff and k-meshes, with no correction. The electrons' responses are plain r²SCAN's. The spectrum is of independent electrons on a finer mesh, with the empty bands raised by HSE06's shift. The index is at 633 nm, from ε∞ in a finite field, with that spectrum's dispersion. A defect's absorption can pull a cell's index below √ε∞.", "check_against_measurements": {"summary": "Against measurements on deposited films, at their measured densities, this method's mean error, and its root-mean-square error in a change, were: Young's modulus 15% high and 31% (9 cases, and 4 with no value); index 31% high and 76% (10 cases, and 7 with no value); dielectric constant κ 4% low and 23% (13 cases, and 1 with no value). Over amorphous materials of all sorts, they were 1% high and 2% for 50 bond lengths, and 1% high and 13% for 53 coordination numbers. The index did no better than predicting no change. No formation energy or thermal conductivity was compared.", "properties": {"Young's modulus": {"bar": "missed, with an error in a change of 31%, against a bar of 22% and 143% for predicting no change", "least_change_taken_as_resolved": "37%"}, "dielectric constant κ": {"bar": "missed, with an error in a change of 23%, against a bar of 15% and 40% for predicting no change", "least_change_taken_as_resolved": "27%"}, "mean bond length": {"bar": "missed, with an error in a change of 2.7% among films, against a bar of 2% and 22% for predicting no change", "least_change_taken_as_resolved": "4%"}, "mean coordination number": {"bar": "missed, with an error in a change of 13% (15% among films), against a bar of 10% and 69% for predicting no change", "least_change_taken_as_resolved": "17%"}}, "failed": {"refractive index": "an error in a change of 76%, against a bar of 3.5% and 18% for predicting no change"}}, "caution": "Some of these results are doubtful; see the notes after them.", "atoms_in_the_cell": {"C": 16, "H": 36, "Si": 75}, "density_g_per_cm3": 1.97, "youngs_modulus_gpa": 76.331, "mean_coordination": 3.923, "mean_bond_length_angstrom": 2.282, "formation_energy_ev_per_atom": 0.176, "pressure_gpa": -1.005, "bulk_modulus_gpa": 46.591, "shear_modulus_gpa": 31.106, "hse06_gap_between_levels_at_gamma_ev": 0.19, "failures": ["It gave no response to a field. Its gap in r²SCAN is under 0.25 eV, which is too narrow for a finite field."], "structure_from_the_learned_potential": {"cubic_cell_side_angstrom": 12.532, "positions_angstrom": {"C": [[5.719, 11.752, 6.518], [11.799, 11.715, 7.655], [2.938, 10.632, 7.259], [3.363, 10.115, 8.637], [10.345, 5.428, 10.036], [8.667, 11.812, 7.49], [3.276, 0.623, 8.843], [2.515, 1.376, 9.928], [9.746, 2.12, 11.103], [5.791, 2.023, 9.879], [0.444, 12.043, 7.798], [1.382, 7.756, 9.202], [5.694, 12.185, 8.007], [6.81, 4.752, 8.552], [3.901, 4.814, 9.724], [0.017, 2.865, 8.099]], "H": [[8.879, 2.771, 11.0], [10.574, 2.504, 10.514], [0.565, 8.135, 8.59], [5.526, 10.629, 4.384], [11.13, 4.734, 10.344], [4.192, 4.399, 10.685], [9.603, 4.89, 9.449], [0.911, 3.407, 8.412], [11.692, 3.504, 8.322], [3.511, 10.354, 4.863], [6.636, 3.793, 8.076], [10.039, 2.069, 12.149], [3.111, 1.472, 10.841], [5.463, 3.003, 10.2], [3.027, 5.445, 9.885], [4.594, 3.372, 0.162], [10.107, 1.357, 8.565], [2.148, 10.033, 6.805], [5.582, 1.329, 10.7], [7.32, 4.587, 9.505], [0.949, 7.136, 9.988], [12.461, 1.956, 8.689], [10.8, 6.192, 9.406], [2.233, 2.385, 9.636], [9.492, 1.121, 10.753], [7.988, 1.95, 7.679], [0.565, 9.073, 6.447], [7.493, 5.322, 7.913], [1.588, 0.87, 10.2], [2.031, 7.135, 8.581], [4.144, 9.346, 8.497], [3.586, 3.991, 9.077], [5.0, 5.546, 5.841], [12.0, 0.128, 10.415], [7.355, 4.324, 0.352], [6.872, 2.049, 9.744]], "Si": [[7.578, 11.536, 5.96], [8.38, 12.065, 0.679], [6.079, 7.643, 10.052], [1.3, 12.013, 3.749], [0.366, 5.196, 1.062], [7.053, 8.28, 1.214], [2.404, 0.326, 1.742], [2.951, 4.0, 2.97], [9.637, 6.201, 11.598], [8.99, 6.87, 6.45], [10.457, 0.735, 3.568], [3.034, 6.305, 3.45], [3.393, 4.173, 0.59], [4.967, 1.377, 8.317], [3.622, 2.297, 4.595], [4.448, 10.444, 6.149], [11.82, 2.237, 2.315], [10.247, 10.725, 7.499], [0.695, 1.518, 0.554], [8.551, 1.275, 2.22], [5.52, 8.418, 6.479], [2.219, 12.39, 7.442], [8.696, 4.886, 0.724], [2.382, 9.149, 9.948], [1.318, 3.64, 12.089], [2.246, 9.88, 3.952], [4.286, 6.447, 6.795], [7.286, 7.794, 5.094], [10.448, 7.728, 2.374], [5.264, 5.763, 8.876], [10.339, 1.972, 5.541], [10.446, 9.85, 5.238], [1.319, 10.326, 11.705], [11.585, 11.256, 3.707], [9.188, 1.1, 7.437], [7.468, 10.431, 2.161], [3.771, 6.627, 0.356], [10.375, 11.054, 0.071], [9.091, 9.813, 11.024], [8.98, 8.288, 8.165], [1.778, 1.108, 5.477], [6.531, 1.883, 3.198], [0.964, 8.31, 5.227], [6.811, 9.076, 8.361], [8.371, 6.644, 2.218], [0.577, 4.05, 3.104], [3.788, 9.529, 2.239], [4.285, 11.585, 9.308], [2.143, 6.354, 5.634], [9.325, 3.848, 4.414], [4.984, 10.766, 11.456], [9.726, 3.286, 2.083], [5.345, 11.116, 2.963], [12.303, 12.176, 11.787], [1.785, 7.011, 1.538], [7.262, 11.444, 8.746], [0.03, 2.562, 6.242], [4.252, 8.411, 11.23], [0.403, 8.732, 0.659], [5.381, 2.675, 6.187], [10.653, 9.241, 9.358], [4.462, 0.82, 2.924], [11.246, 9.868, 1.85], [7.291, 11.395, 11.161], [11.289, 7.744, 4.538], [6.239, 0.743, 5.305], [4.956, 7.373, 2.237], [11.433, 6.892, 0.411], [0.319, 4.723, 5.364], [6.604, 6.114, 3.62], [10.629, 5.63, 5.386], [8.249, 9.908, 4.39], [3.17, 10.995, 0.479], [6.874, 3.859, 4.542], [7.912, 7.841, 11.571]]}}, "structure_relaxed_by_dft": {"cubic_cell_side_angstrom": 12.532, "positions_angstrom": {"C": [[5.745, 11.777, 6.498], [11.823, 11.727, 7.629], [2.948, 10.636, 7.216], [3.368, 10.093, 8.593], [10.345, 5.418, 10.021], [8.7, 11.838, 7.504], [3.297, 0.607, 8.836], [2.526, 1.325, 9.941], [9.761, 2.159, 11.088], [5.774, 2.012, 9.92], [0.471, 12.05, 7.793], [1.375, 7.726, 9.177], [5.716, 12.187, 8.012], [6.842, 4.714, 8.61], [3.891, 4.851, 9.726], [0.015, 2.85, 8.142]], "H": [[8.91, 2.831, 10.955], [10.604, 2.504, 10.492], [0.548, 8.088, 8.56], [5.458, 10.636, 4.395], [11.136, 4.727, 10.335], [4.168, 4.418, 10.687], [9.603, 4.871, 9.434], [0.917, 3.391, 8.444], [11.694, 3.502, 8.366], [3.503, 10.393, 4.843], [6.707, 3.753, 8.114], [10.046, 2.137, 12.14], [3.139, 1.44, 10.844], [5.437, 2.991, 10.25], [3.045, 5.523, 9.897], [4.571, 3.397, 0.143], [10.164, 1.351, 8.595], [2.162, 10.041, 6.74], [5.541, 1.3, 10.723], [7.291, 4.535, 9.595], [0.953, 7.103, 9.975], [12.453, 1.942, 8.74], [10.795, 6.191, 9.392], [2.201, 2.327, 9.656], [9.483, 1.154, 10.769], [8.03, 1.979, 7.746], [0.565, 9.092, 6.461], [7.561, 5.298, 8.022], [1.62, 0.778, 10.222], [2.031, 7.103, 8.558], [4.122, 9.293, 8.45], [3.535, 4.04, 9.078], [5.052, 5.567, 5.788], [11.987, 0.135, 10.413], [7.335, 4.382, 0.381], [6.862, 2.038, 9.811]], "Si": [[7.632, 11.568, 5.952], [8.376, 12.091, 0.675], [6.07, 7.652, 10.013], [1.286, 12.041, 3.753], [0.34, 5.18, 1.068], [7.052, 8.283, 1.209], [2.383, 0.319, 1.734], [2.943, 3.96, 2.933], [9.629, 6.19, 11.583], [9.007, 6.857, 6.421], [10.42, 0.728, 3.583], [2.981, 6.278, 3.45], [3.361, 4.185, 0.555], [4.988, 1.384, 8.335], [3.61, 2.289, 4.581], [4.488, 10.471, 6.124], [11.793, 2.232, 2.338], [10.271, 10.739, 7.506], [0.671, 1.52, 0.562], [8.543, 1.291, 2.216], [5.536, 8.438, 6.459], [2.237, 12.391, 7.431], [8.697, 4.91, 0.731], [2.362, 9.141, 9.908], [1.283, 3.654, 12.049], [2.245, 9.906, 3.965], [4.335, 6.44, 6.773], [7.311, 7.84, 5.073], [10.449, 7.743, 2.37], [5.29, 5.743, 8.861], [10.329, 1.984, 5.551], [10.464, 9.812, 5.256], [1.308, 10.32, 11.677], [11.57, 11.257, 3.721], [9.223, 1.127, 7.474], [7.432, 10.457, 2.151], [3.74, 6.638, 0.364], [10.368, 11.056, 0.098], [9.079, 9.812, 11.077], [9.006, 8.277, 8.122], [1.768, 1.124, 5.483], [6.514, 1.85, 3.199], [0.987, 8.312, 5.254], [6.842, 9.084, 8.35], [8.388, 6.668, 2.227], [0.567, 4.052, 3.114], [3.767, 9.484, 2.246], [4.315, 11.551, 9.272], [2.163, 6.346, 5.66], [9.298, 3.846, 4.388], [4.969, 10.736, 11.449], [9.716, 3.301, 2.073], [5.291, 11.114, 2.954], [12.294, 12.178, 11.787], [1.741, 7.005, 1.546], [7.284, 11.461, 8.759], [0.016, 2.563, 6.276], [4.222, 8.396, 11.202], [0.38, 8.733, 0.642], [5.359, 2.662, 6.197], [10.621, 9.276, 9.363], [4.43, 0.828, 2.893], [11.253, 9.885, 1.865], [7.292, 11.378, 11.18], [11.346, 7.733, 4.513], [6.311, 0.761, 5.321], [4.947, 7.358, 2.228], [11.412, 6.882, 0.418], [0.332, 4.711, 5.389], [6.604, 6.154, 3.616], [10.642, 5.61, 5.316], [8.27, 9.936, 4.359], [3.159, 10.973, 0.478], [6.836, 3.878, 4.542], [7.905, 7.828, 11.553]]}}, "notes_on_the_results": {"known_limit": "A later test found that the cells of amorphous Si₅₉H₂₈C₁₃ at 1.970 g/cm³ (a packing of 88) have partly unmixed. On average, Si is 88% of the atoms in a cell's richer half and 38% in the other, where a random mix would give about 66% and 52%. The means over the cells may therefore depend on their size, and needn't be a uniform film's. "}, "run_times": ["melt and quenches on learned NEPs in LAMMPS, and an anneal on PET-MAD-S 1.6, 6 runs (122 to 127 atoms): 4,939 to 5,544 s each on 4 vCPUs (AMD EPYC).", "r²SCAN+rVV10 relaxation in VASP, 6 runs (122 to 127 atoms): 523 to 855 s each on 16 vCPUs (AMD EPYC, Intel Xeon).", "r²SCAN response to a field in VASP, 3 runs (122 atoms): 1,526 to 2,131 s each on 16 vCPUs (AMD EPYC, Intel Xeon).", "r²SCAN+rVV10 force constants in VASP, 3 runs (122 atoms): 541 to 1,315 s each on 16 vCPUs (AMD EPYC, Intel Xeon).", "r²SCAN+rVV10 elastic constants in VASP, 6 runs (122 to 127 atoms): 1,065 to 2,391 s each on 16 vCPUs (AMD EPYC).", "HSE06 levels in VASP, 4 runs (122 to 127 atoms): 120 to 153 s each on 16 vCPUs (AMD EPYC, Intel Xeon).", "r²SCAN optical spectrum in VASP, 4 runs (122 to 127 atoms): 600 to 955 s each on 16 vCPUs (AMD EPYC, Intel Xeon).", "r²SCAN response to a field in VASP, with no result: 143 s on 16 vCPUs (AMD EPYC)."]}